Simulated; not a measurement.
{"formula": "KV(CO3)2", "space_group": "P-1", "property": "refractive index and optical absorption", "method": {"name": "r²SCAN+U by independent particles, moved to HSE06's gap, without excitons, local fields, phonons or spin–orbit coupling", "program": "dft", "known_error": "We have no test on magnets, and in our tests on 54 other crystals with direct gaps over 1.2 eV, it missed the refractive index measured below the gap by 3% on average."}, "notes": ["In a magnet one shift for all transitions is crude, and those within an ion's own shell, which colour many such crystals, are missing.", "The onsets share the error of HSE06's gap. In our tests on seven magnetic oxides of Ti or V, HSE06's gap was 0.9 to 2.2 eV wider than the measured one.", "The remaining notes are on the crystal's structure and ground state.", "In our tests on oxides, the gap in r²SCAN with a U missed measured ones by 0.5 eV on average, and was about as often too wide as too narrow.", "r²SCAN+U can choose the wrong magnetic order, or give one to a crystal that really has none.", "With a U, an order of the d orbitals can distort a crystal far more than it really does."], "caution": "Some of these results are doubtful; see the notes after them.", "values": {"refractive_index_at_long_wavelengths": 1.7, "electronic_permittivity": 2.88, "refractive_index_at_589_nm": 1.72, "refractive_index_at_589_nm_by_polarisation": {"at 33° from c": 1.56, "at 26° from b": 1.77, "at 6° from a": 1.83}, "birefringence_at_long_wavelengths": 0.248, "birefringence_at_589_nm": 0.274, "abbe_number": 34, "onset_of_direct_absorption_at_1_per_μm_eV": 3.43, "onset_above_band_gap_eV": 0.21, "onset_of_direct_absorption_at_10_per_μm_eV": 4.75, "direct_absorption_at_589_nm_per_μm": 0, "efficiency_of_an_ideal_solar_cell_0.5_μm_thick_by_direct_absorption_percent": 0.9}, "structure": {"cell": {"a": 4.811, "b": 4.886, "c": 6.512, "alpha": 91.5, "beta": 109.87, "gamma": 119.31}, "sites": [["K", "1a", 0, 0, 0], ["V", "1g", 0, 0.5, 0.5], ["C", "2i", 0.457, 0.2253, 0.6887], ["O", "2i", 0.226, 0.2861, 0.6876], ["O", "2i", 0.2489, 0.5431, 0.3057], ["O", "2i", 0.4116, 0.9477, 0.7017]], "relaxed_in": "r²SCAN+U (U = 1 eV on V)", "starting_structure": "a guess, made by putting other elements into another crystal's structure, and relaxing or resizing it with learned potentials"}, "ground_state": {"method": "r²SCAN+U", "program": "dft", "energy_above_hull_meV_per_atom": 0, "magnetic_order": "antiferromagnetic"}, "notes_on_the_results": {"notes": ["Every transition is moved up by 1.63 eV, which makes the least direct gap 3.26 eV, as in HSE06. The band gap in HSE06 is 3.22 eV, and without phonons nothing is absorbed between the two.", "The transition across r²SCAN+U's least direct gap is forbidden or nearly so: its Kane energy 2|p|²/m is under 0.01 eV. No transition at that point up to 3.0 eV higher has a mean Kane energy of 1 eV.", "Some polarisation reaches 1 per μm at 3.40 eV, but from 3.63 to 4.56 eV none does, and only at 4.82 eV do they all. The first polarisation lies at 10° from a and the last at 55° from c, 85° apart. In between, the strongest absorption falls back to 0.00 per μm, at 3.82 eV.", "Up to 10 eV, the mean ε₂, smoothed by 0.1 eV, has 5 peaks, of which the lowest in energy and the most prominent are 1.2 at 4.9 eV, 1.5 at 6.1 eV, 2.8 at 7.9 eV and 2.9 at 8.8 eV.", "A weaker band lies below the main absorption, and the onset at 1 per μm may be either's.", "The remaining notes are on the crystal's structure and ground state.", "The crystal's relaxation began in space group R-3 with 10 atoms in the primitive cell, and didn't keep that symmetry."]}, "run_times": {"this_property": ["HSE06 single point with band energies (20 atoms, 45 k-points, bands at 10 k-points, spin-polarised): 75 s on 16 vCPUs (Intel Xeon).", "r²SCAN+U single point with independent-particle optics (20 atoms, 168 k-points, 84-point k-mesh for the optics, 132 bands, k·p interpolation between the k-points, spin-polarised): 43 s on 16 vCPUs (Intel Xeon).", "r²SCAN+U single point with independent-particle optics (20 atoms, 168 k-points, 1 k-point for the optics, 38 empty bands, spin-polarised): 42 s on 16 vCPUs (Intel Xeon).", "Together these used 43 vCPU-minutes."]}}